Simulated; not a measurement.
{"formula": "HfZrO4", "space_group": "I4_1/a", "property": "relaxed structure and formation energy", "method": {"name": "r²SCAN", "program": "dft", "known_error": "On oxides and halides in our tests, it missed measured formation enthalpies by 0.07 eV per atom and volumes by 1% on average. Its competing phases and elements may have used any of our builds. Put on one zero, their energies agreed within 0.13 meV per atom in nine of ten, but about one magnetic run in fifty ended in another state."}, "notes": ["A learned potential took the relaxation's first steps, and DFT finished it. No distortion of lower symmetry was looked for, except any that an order of spins or orbitals brings, so the crystal may be unstable against one.", "The values with spin–orbit coupling rest on a further run, with no atom moved. All the others leave it out.", "The hull is built from a list of measured and predicted phases of these elements, in the same method. Most of those were relaxed by a learned potential and then loosely by DFT, which in a few left the potential's cell as it was.", "In our tests the cohesive energies of 22 transition metals missed by 0.4 eV per atom on average, and a compound carries its elements' errors in proportion.", "The formation energy is relative to hcp Hf, ω-Zr (lower in r²SCAN than its usual form) and O₂ molecules.", "The relaxed crystal is itself among the listed phases, one from the Materials Project.", "The gap in r²SCAN is typically 20 to 30% too narrow, by our tests."], "values": {"formation_energy_eV_per_atom": -3.734, "energy_above_hull_meV_per_atom": 38, "cohesive_energy_eV_per_atom": 7.64, "band_gap_eV": 4.87, "gap_is_direct": false, "least_direct_gap_eV": 4.91, "density_g_per_cm3": 8.25, "volume_Å3_per_atom": 11.2, "magnetic_order": "none", "formation_energy_with_spin_orbit_eV_per_atom": -3.732, "band_gap_with_spin_orbit_eV": 4.87, "least_direct_gap_with_spin_orbit_eV": 4.91, "dimensions_of_bonding": 3, "is_polar": false, "nearest_neighbours_Å": {"Hf–O": 2.06, "Zr–O": 2.07}, "neighbours": {"Hf": "8 O (4 at 2.06 and 4 at 2.39 Å) [distorted HfO₈ cube]", "Zr": "8 O (4 at 2.07 and 4 at 2.39 Å) [distorted ZrO₈ cube]", "O": "2 Hf at 2.06 and 2.39 Å and 2 Zr at 2.07 and 2.39 Å"}, "shortest_distances_of_other_pairs_Å": {"Hf–Zr": 3.59, "Hf–Hf": 3.64, "Zr–Zr": 3.64}, "lowest_mixture_of_other_formulas": [{"formula": "HfO2", "space_group": "P2_1/c", "share_of_atoms": 0.5, "formation_energy_eV_per_atom": -3.802, "structure_is_from": "the Materials Project"}, {"formula": "ZrO2", "space_group": "P2_1/c", "share_of_atoms": 0.5, "formation_energy_eV_per_atom": -3.742, "structure_is_from": "the Materials Project"}], "energy_above_that_mixture_meV_per_atom": 38}, "structure": {"origin_choice": 2, "cell": {"a": 5.076, "c": 10.43}, "sites": [["Hf", "4a", 0, 0.25, 0.125], ["Zr", "4b", 0, 0.25, 0.625], ["O", "16f", 0.2486, -0.0012, 0.7768]], "relaxed_in": "r²SCAN", "before_relaxation": {"source": "a calculated one from the Materials Project", "space_group": "I4_1/a", "origin_choice": 2, "cell": {"a": 5.109, "c": 10.455}, "sites": [["Hf", "4a", 0, 0.25, 0.125], ["Zr", "4b", 0, 0.25, 0.625], ["O", "16f", 0.2375, 0.0004, 0.7742]]}}, "notes_on_the_results": {"notes": ["Through its 8 O, Hf shares edges with 4 Hf and 8 Zr. Through its 8 O, Zr shares edges with 8 Hf and 4 Zr.", "Another structure of this formula, one from the Materials Project in space group I4_1md, is level with the crystal, and has nearly the same volume.", "No moments survive from a start with parallel spins.", "The band gap is indirect, from the zone-boundary point k = (0, 0, 1) to Γ. The least direct gap lies at Γ. Here k is in the reciprocal axes of the conventional cell."]}, "run_times": {"relaxation_and_ground_state": ["The learned potential PET-MAD, first guess at the structure, which DFT may not use (12 atoms): 11 s on 4 vCPUs (AMD EPYC).", "r²SCAN single point, 3 runs (12 atoms): from 6 s (4×4×4 k-mesh) to 10 s (288 k-points) on 4 vCPUs (AMD EPYC), summing to 24 s.", "r²SCAN relaxation (12 atoms, 75 k-points, 5 steps): 10 s on 4 vCPUs (AMD EPYC).", "r²SCAN single point with band energies, 2 runs (12 atoms, 75 k-points): 6 s (bands at 16 k-points) and 10 s (bands at 80 k-points) on 4 vCPUs (AMD EPYC).", "r²SCAN+SOC single point with band energies (12 atoms, 4×4×4 k-mesh, bands at 9 k-points): 5 s on 16 vCPUs (AMD EPYC).", "Together these used 5.4 vCPU-minutes."]}}